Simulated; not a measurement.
{"formula": "Sb2Te2Se", "space_group": "R-3m", "property": "sound speeds, the Debye temperature, and rough estimates of the thermal conductivity", "method": {"name": "Christoffel's equation for sound, starting from the crystal as relaxed in BEEF-vdW", "program": "VASP 6.6.1", "run_in": "BEEF-vdW", "by_quantity": ["Debye temperature, longitudinal speed of sound, transverse speed of sound: BEEF-vdW, from the elastic constants"], "in_general": "The elastic constants, from strained cells in the ground state's own method, give the speeds and the Debye temperature. Cahill's model gives the conductivity of a glass, and Slack's formula a rough one for the crystal, with no scattering calculated and the anharmonicity guessed from Poisson's ratio. In our test on 51 measured crystals, with r²SCAN's elastic constants, Slack's was typically off by a factor of 2.6, either way. The ground state's own program gives the stresses. Our own scripts fit the elastic constants to them, and apply the published formulas."}, "values": {"longitudinal_sound_speed_of_a_polycrystal_in_km/s": 2.33, "shear_sound_speed_of_a_polycrystal_in_km/s": 1.44, "Debye_mean_of_the_sound_speeds_in_km/s": 1.4, "highest_sound_speed_in_any_direction_in_km/s": 3.33, "lowest_sound_speed_in_any_direction_in_km/s": 1.03, "acoustic_impedance_of_a_polycrystal_in_MRayl": 13.3, "Debye_temperature_from_the_elastic_constants_in_K": 129, "least_lattice_thermal_conductivity_at_300_K_by_Cahill's_model_in_W/(m_K)": 0.27, "lattice_thermal_conductivity_at_300_K_by_Slack's_formula_in_W/(m_K)": 1.9}, "structure": {"cell": {"a": 4.281, "c": 31.862}, "sites": [["Sb", "6c", 0, 0, 0.3909], ["Te", "6c", 0, 0, 0.221], ["Se", "3a", 0, 0, 0]], "relaxed_in": "BEEF-vdW", "starting_structure": "a measured one from the Crystallography Open Database"}, "notes_on_the_results": {"notes": ["Sound, from the elastic constants by VASP's BEEF-vdW: in a polycrystal 2.33 km/s lengthwise and 1.44 in shear, from a bulk modulus of 15.2 GPa, a shear modulus of 11.8 GPa and a density of 5.69 g/cm³. Its acoustic impedance is 13.3 MRayl.", "The three waves' speeds in km/s are 3.32, 2.11 and 1.03 along a; 1.34, 1.09 and 1.09 along c. Over all directions they range from 1.03 to 3.33.", "Debye temperature: 129 K, from a mean speed of 1.40 km/s, which is over the single crystal's directions and weights the slowest waves most.", "Cahill's model gives 0.27 W/(m K) at 300 K for the conductivity that its lattice would have as a glass, which is roughly the least that it could have.", "Slack's formula gives 1.9 W/(m K) at 300 K, for 5 atoms in the primitive cell and a Grüneisen parameter of 1.26, which is only guessed from Poisson's ratio, 0.19. No scattering of phonons was calculated."]}, "run_times": {"this_calculation": ["The learned potential PET-OMat, finite-difference Hessian to precondition DFT's relaxation, 5 runs (5 atoms): 10 to 13 s each on 4 vCPUs (AMD EPYC), summing to 54 s.", "VASP, BEEF-vdW relaxation in a fixed cell for the elastic constants, 5 runs (5 atoms, 16×16×16 k-mesh, 3 steps): 13 to 47 min each on 16 vCPUs, summing to 2.7 h.", "VASP, BEEF-vdW single point for the elastic constants (5 atoms, 16×16×16 k-mesh): 6.6 min on 16 vCPUs (AMD EPYC).", "Together these used 45 vCPU-hours."]}}